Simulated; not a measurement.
{"step": "Al(CH3)3Cl* → Al(CH3)2Cl* + CH3*", "face": "θ-CuAl₂(101)", "about": "Part of a network of reactions for the thermal atomic layer deposition of CuAl2 on itself. The slab was cut from the crystal at rev-vdW-DF2's lattice (a = 6.044, c = 4.870 Å), and is 6.3 Å thick, with its lowest 42% of atoms held and Al and Cu outermost. In rev-vdW-DF2 its surface energy is 20% above that of the lowest face that was tried, (001), at chemical potentials midway between those of the film's equilibria with its two neighbouring solids. In rev-vdW-DF2's tests of this slab with Cl, CO and an adatom, a finer k-mesh than the energies' moved an energy of adsorption by up to 0.03 eV (2.5%), a wider cell (where the site was the same) by 0.01 eV (1.1%), and more held layers by 0.11 eV (10.4%), where the percentages are of those energies' mean size. By rev-vdW-DF2's static energies this ending would take up more Al even at the film's Al-poor limit, so a lone fragment here binds to a face that would probably be partly covered. The film is taken to be this form of the crystal, though it may grow in another, or be amorphous.", "method": "Plane-wave PAW DFT in our DFT code. rev-vdW-DF2 made the structures and vibrations, from starts that learned potentials proposed, and r²SCAN+rVV10, optB88-vdW and RPBE are single points on those structures. optB88-vdW is close kin to rev-vdW-DF2, so their agreement shows little, and RPBE has no dispersion, so it binds large fragments too weakly. A star marks what is adsorbed. Each fragment is alone in its cell on a clean face, where a film that grows is crowded and rough. Energies are electronic, with no zero-point energy unless they say so. The slab is Al48Cu24, with its lowest 30 atoms held, in a cell of 1.41 nm² by 25 Å, with a dipole correction. Its k-mesh is 2×2 shifted for structures and 3×3 shifted for energies, which are extrapolated from a Gaussian smearing of 0.2 eV. Each energy had a search for lower electronic states. rev-vdW-DF2's also tested for a magnet, and the other methods have spin only where it found one. Wavenumbers are with the slab held still, so by the reduced mass the stretch of a bond to one of its atoms is too low, by up to about half where that atom is much the lighter. Reactants and products are each at their lowest found, and apart, from runs that aren't among those timed here. For a metal complex that any cycle doses, a whole silane, H2, O2, O3 and N2O, that is only among the forms in which it lands from the gas. Atoms count as bonded within 1.22 times the sum of their covalent radii plus 0.1 Å, and hollows of different stacking aren't told apart.", "search": "The learned potential PET-MAD began 18 scans and 40 guesses with the bonds half made, and refined the lowest, which it also tried at 24 other places. Another learned potential climbed from 32 copies of the lowest tops. DFT tried 2 of the lowest paths, and a lower one may exist. Moves between sites and conformers are taken to be faster than the step. One calculator jumped between all these structures, which is the likely cause of any warning on its trajectory's energy.", "known_errors": ["Against 15 barriers of small molecules on Ru, Rh, Ir and NiAl, derived from measurements (three are those of functionals that match molecular beams, one of them RPBE), the mean absolute error was 0.41 eV (46% of the mean size) in rev-vdW-DF2, 0.50 (55%) in r²SCAN+rVV10, 0.35 (39%) in optB88-vdW and 0.16 (18%) in RPBE. On average rev-vdW-DF2 put the 7 from the gas 0.56 eV (77%) too low, the 5 splittings on the surface 0.29 eV (31%) too low and the 3 recombinations 0.28 eV (22%) too high. In rev-vdW-DF2, 29 differences between them of over 0.2 eV (0.87 on average) were 58% off, and 86% had the right sign. So rev-vdW-DF2 missed our pass mark (0.2 eV and 25%, with differences under 50% off and 85% right in sign). RPBE met it. Trends between faces are barely tested. No measured case had a halogen, a precursor or a large ligand, or was on Mo or a silicide.", "In all 26 whole reactions that were checked against tabulated enthalpies (of metal halides, carbonyls and RuO₄), all four methods put the way from the gaseous precursor to the film too far uphill, by a mean 1.6 to 1.9 eV a molecule (47% to 57% of the mean size). Their spread doesn't show this error, and how it's shared among the steps is unknown.", "A random 162 steps were searched again on PET-MAD alone, about three times as hard and from another seed. In rev-vdW-DF2 its top was over 0.1 eV lower (about 14% of a typical barrier) in 24, and that much higher in 11. Only 10 of the lower ones were converged saddles that lead to the products, and those were at most 0.5 eV lower.", "As a test of the program alone, VASP made r²SCAN+rVV10 single points on the same structures for 1099 steps of smaller fragments without spin. Its barriers differed from our DFT code's by a mean 0.004 eV (0.6% of their mean size), and by at most 0.03."], "outcome": "The top is a saddle that was converged on DFT's forces, with a negative curvature along its mode. DFT relaxations from its two sides gave the structures before and after it. Those could stop at 0.05 eV/Å, so either may be a shelf and no true minimum.", "top_above_the_reactants_eV": {"rev-vdW-DF2": 0.18, "r²SCAN+rVV10": 0.2, "optB88-vdW": 0.18, "RPBE": 0.03, "range": "0.17 eV, 115% of their mean size (0.02 eV without RPBE)"}, "reaction_energy_eV": {"rev-vdW-DF2": -0.73, "r²SCAN+rVV10": -0.96, "optB88-vdW": -0.69, "RPBE": -0.64, "range": "0.32 eV, 42% of their mean size (0.27 eV without RPBE)", "signs": "agree"}, "rates": {"about": "By transition-state theory, at kT/h over the highest in free energy of the top and the two sides, with no tunnelling, diffusion or count of equivalent paths. Where two fragments meet, a constant is per site, and is to be multiplied by both coverages. The adsorbate's atoms vibrate harmonically on a rigid slab, with imaginary modes and those under 50 cm⁻¹ raised to that, which understates the entropy of what is loosely bound.", "°C": [200, 300, 400], "forward": {"rev-vdW-DF2_zero_point_change_to_the_top_eV": 0.0, "rev-vdW-DF2_prefactor_over_the_top_at_300_°C_per_s": "6.6e+12", "log10_rate_constant_per_s": {"rev-vdW-DF2": [10.8, 11.2, 11.4], "r²SCAN+rVV10": [10.7, 11.1, 11.3], "optB88-vdW": [10.8, 11.2, 11.5], "RPBE": [12.4, 12.5, 12.6], "range": [1.7, 1.4, 1.3], "range_without_RPBE": [0.1, 0.1, 0.2]}}, "backward": {"rev-vdW-DF2_zero_point_change_to_the_top_eV": 0.01, "rev-vdW-DF2_prefactor_over_the_top_at_300_°C_per_s": "8.6e+12", "log10_rate_constant_per_s": {"rev-vdW-DF2": [3.1, 4.8, 6.0], "r²SCAN+rVV10": [0.5, 2.7, 4.2], "optB88-vdW": [3.5, 5.2, 6.3], "RPBE": [5.7, 7.0, 7.9], "range": [5.2, 4.3, 3.7], "range_without_RPBE": [3.0, 2.5, 2.1]}}}, "in_rev-vdW-DF2": {"apart": {"Al(CH3)3Cl*": "Cl to 1 Al", "Al(CH3)2Cl*": "Al to 1 Al and 1 Cu; Cl to 1 Al", "CH3*": "C to 1 Al"}, "along_the_path": {"before": {"eV_against_the_top_on_the_structures_mesh": -0.17, "parting_Al1–C6_Å": 2.34, "bonded": "C to 1 Al; Cl to 1 Al"}, "top": {"eV_against_the_top_on_the_structures_mesh": 0.0, "parting_Al1–C6_Å": 3.51, "bonded": "C to 1 Al"}, "after": {"eV_against_the_top_on_the_structures_mesh": -0.58, "parting_Al1–C6_Å": 4.42, "bonded": "Al to 1 Al and 1 Cu; C to 1 Al; Cl to 1 Al"}}, "at_the_top": {"bonds_to_the_slab_Å": {"C6–Al(s)": [2.0]}, "own_bonds_Å": {"Al1–C2": 1.95, "Al1–C10": 1.95, "Al1–Cl14": 2.16}, "bader_charge_e": -0.74, "bader_charges_e": {"Al1": 2.25, "C2": -0.75, "C6": -0.68, "C10": -0.74, "Cl14": -0.84}, "work_function_eV": {"clean": 4.6, "with_it": 4.19}, "largest_move_of_a_slab_atom_Å": 0.14, "wavenumbers_cm-1": "35i 9 22 32 33 50 73 93 110 123 140 153 156 170 405 461 567 575 613 635 650 681 708 722 1121 1183 1187 1364 1388 1392 1395 1399 1404 2877 2927 2932 2981 2994 2999 3020 3021 3023", "structure_Å": "Al1 0.00 0.00 3.82; C2 1.07 -1.62 3.92; H3 0.49 -2.49 4.27; H4 1.49 -1.86 2.93; H5 1.93 -1.48 4.60; C6 -1.99 -2.09 1.82; H7 -1.64 -3.07 2.16; H8 -1.12 -1.42 1.78; H9 -2.73 -1.69 2.54; C10 -1.78 0.42 4.50; H11 -1.72 1.18 5.29; H12 -2.41 0.84 3.69; H13 -2.29 -0.46 4.91; Cl14 1.04 1.71 3.00; Al(s) -2.75 -2.01 -0.03"}}, "run_times": ["a search for a fragment's poses with the learned potential PET-MAD (86 atoms): 982 s on 16 vCPUs (AMD EPYC).", "a search for a step's saddles with the learned potential PET-MAD (86 atoms): 1,095 s on 16 vCPUs (AMD EPYC).", "rev-vdW-DF2 search for a saddle and its ends in our DFT code, with the learned potential PET-MAD choosing the steps, 2 runs (86 atoms): 246 to 569 s each on 16 vCPUs (AMD EPYC, Intel Xeon).", "rev-vdW-DF2 relaxation of a slab in our DFT code (72 atoms): 53 s on 16 vCPUs (Intel Xeon).", "rev-vdW-DF2 single point on a slab in our DFT code, with a search for lower electronic states, 3 runs (72 to 86 atoms): 18 to 295 s each on 16 vCPUs (AMD EPYC, Intel Xeon).", "r²SCAN+rVV10 single point on a slab in our DFT code, with a search for lower electronic states, 2 runs (72 to 86 atoms): 255 to 322 s each on 16 vCPUs (Intel Xeon).", "optB88-vdW single point on a slab in our DFT code, with a search for lower electronic states, 2 runs (72 to 86 atoms): 32 to 120 s each on 16 vCPUs (AMD EPYC, Intel Xeon).", "RPBE single point on a slab in our DFT code, with a search for lower electronic states, 2 runs (72 to 86 atoms): 27 to 98 s each on 16 vCPUs (AMD EPYC, Intel Xeon).", "searches for saddles and their ends with a learned potential, and not DFT (86 atoms): 29 s on one shared H100.", "rev-vdW-DF2 force constants of an adsorbate by finite differences in our DFT code, 3 runs (86 atoms): 843 to 1,025 s each on 16 vCPUs (Intel Xeon)."]}